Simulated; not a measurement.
{"formula": "LuAgSe2", "space_group": "P-3m1", "property": "Bader charges", "method": {"name": "r²SCAN, with Bader's analysis of the density", "program": "our DFT code", "known_error": "In our tests on over 100 crystals, our DFT code's and VASP's mean charges of an element differed by 0.01 e in the median, and by about 0.3 e at most, in perchlorates, where our DFT code's match a calculation with all the electrons."}, "notes": ["A Bader charge is not an oxidation state: in a salt it's usually smaller, and in an alloy it also counts how the atoms share the space.", "Our own script averages the atoms' charges, and gives any maximum of the density on a bond between two like atoms of a non-metal or metalloid to those atoms.", "The remaining notes are on the crystal's structure and ground state.", "r²SCAN puts Cu's and Ag's filled d levels too high, so such a compound's gap is typically 0.6 to 1.1 eV too narrow, and can close."], "values": {"mean_charges_e": {"Ag": 0.4, "Lu": 1.89, "Se": -1.15}, "mean_basin_volumes_Å3": {"Ag": 19.7, "Lu": 14.3, "Se": 29.5}}, "structure": {"cell": {"a": 4.01, "c": 6.676}, "sites": [["Ag", "1a", 0, 0, 0], ["Lu", "1b", 0, 0, 0.5], ["Se", "2d", "1/3", "2/3", 0.2605]], "relaxed_in": "r²SCAN", "starting_structure": "a calculated one from the Alexandria database"}, "ground_state": {"method": "r²SCAN", "program": "our DFT code", "energy_above_hull_meV_per_atom": 10, "magnetic_order": "none"}, "run_times": {"this_property": ["Our DFT code, r²SCAN single point with Bader charges (4 atoms, 450 k-points): 9 s on 4 vCPUs (Intel Xeon)."]}}